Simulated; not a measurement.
{"formula": "C18H8B2N4S4", "space_group": "P-1", "property": "spin–orbit splittings at the band edges", "method": {"name": "r²SCAN with spin–orbit coupling", "program": "dft", "known_error": "In our tests on 11 semiconductors with no atom heavier than tellurium, r²SCAN's split-off energies were typically 5% under the measured ones (in Carrier and Wei, arXiv:cond-mat/0403409), while its gaps are usually too narrow, and its spin splittings have had only one test against measurement (Sakano et al., arXiv:1205.3005)."}, "notes": ["The bands, and so the gap, were made self-consistent with spin–orbit coupling, with no atom moved.", "The crystal has an inversion, which with time reversal keeps every level twofold, so no band's spins are split.", "Coordinates of k are in the reciprocal axes of the conventional cell."], "caution": "The crystal's structure or ground state is in some doubt; see the notes after the results.", "structure": {"cell": {"a": 6.769, "b": 7.12, "c": 10.568, "alpha": 80.98, "beta": 79.33, "gamma": 63.98}, "sites": [["C", "2i", 0.0079, 0.2767, 0.2275], ["C", "2i", 0.0536, 0.9397, 0.337], ["C", "2i", 0.113, 0.9552, 0.002], ["C", "2i", 0.145, 0.079, 0.2782], ["C", "2i", 0.1744, 0.0023, 0.6591], ["C", "2i", 0.2185, 0.665, 0.7672], ["C", "2i", 0.2201, 0.7486, 0.0592], ["C", "2i", 0.2394, 0.07, 0.9486], ["C", "2i", 0.31, 0.8044, 0.7121], ["H", "2i", 0.0788, 0.3851, 0.183], ["H", "2i", 0.3217, 0.0311, 0.2732], ["H", "2i", 0.3244, 0.5108, 0.8069], ["H", "2i", 0.4862, 0.7578, 0.7092], ["B", "2i", 0.0134, 0.3861, 0.5408], ["N", "2i", 0.3, 0.5794, 0.1072], ["N", "2i", 0.3379, 0.1677, 0.9043], ["S", "2i", 0.2097, 0.6917, 0.408], ["S", "2i", 0.2718, 0.1886, 0.5865]], "relaxed_in": "r²SCAN+rVV10", "starting_structure": "a measured one from the Crystallography Open Database"}, "values": {"r²SCAN_gap_without_the_coupling_eV": 1.07, "r²SCAN_gap_with_the_coupling_eV": 1.07, "valence_top_at": "near k = (−0.12, 0.04, 0.46)", "conduction_bottom_at": "zone-boundary point k = (0.5, 0.5, 0)", "valence_spin_splitting_meV": 0, "valence_spin_splitting_coefficient_α_eV_Å": 0, "conduction_spin_splitting_meV": 0, "conduction_spin_splitting_coefficient_α_eV_Å": 0}, "ground_state": {"method": "r²SCAN+rVV10", "program": "dft", "energy_above_hull_meV_per_atom": 424, "magnetic_order": "none"}, "notes_on_the_results": {"notes": ["Without the coupling, neither edge is a threefold level that lies clear of the other bands, so no split-off energy is given.", "The remaining notes are on the crystal's structure and ground state.", "In our tests on crystals of molecules, so narrow a gap in r²SCAN+rVV10 was typically 25 to 40% narrower than HSE06's, which may itself be too narrow."]}, "run_times": {"this_property": ["r²SCAN single point, 2 runs (36 atoms): 6 s (24 k-points) and 14 s (100 k-points) on 16 vCPUs (AMD EPYC).", "r²SCAN single point with band energies, 3 runs (36 atoms, 24 k-points): from 8 s (bands at 15 k-points) to 14 s (bands at 87 k-points) on 16 vCPUs (AMD EPYC), summing to 32 s.", "r²SCAN+SOC single point with band energies (36 atoms, 24 k-points, with a search for the band edges over many further k-points): 19 s on 16 vCPUs (AMD EPYC).", "Together these used 19 vCPU-minutes."]}}